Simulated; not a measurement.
{"formula": "BaMgGa2Si", "space_group": "Imm2", "property": "plasma frequency and Fermi velocity", "method": {"name": "r²SCAN", "program": "The DFT code and BoltzTraP2 26.3.1", "known_error": "In our tests on 28 metals, its plasma frequencies missed the measured ones by 13% in the median and were mostly too high, most of all in the magnets Fe and FeSn, at 1.7 and 2.6 times the measured."}, "notes": ["BoltzTraP2 interpolated the bands from 5836 irreducible k-points. The sums over the Fermi surface are at 300 K, without spin–orbit coupling. The plasma frequency is Drude's, unscreened. All electrons are taken to have one mean free path λ, which isn't calculated. Correlations that make electrons heavier are left out."], "structure": {"cell": {"a": 4.589, "b": 4.603, "c": 10.892}, "sites": [["Ba", "2a", 0, 0, 0], ["Mg", "2b", 0, 0.5, 0.2458], ["Ga", "2a", 0, 0, 0.381], ["Ga", "2b", 0, 0.5, 0.7494], ["Si", "2a", 0, 0, 0.6112]], "relaxed_in": "r²SCAN", "starting_structure": "a calculated one from the Alexandria database"}, "values": {"plasma_frequency_eV": 2.68, "rms_fermi_velocity_1e5_m_per_s": 5.45, "resistivity_times_mean_free_path_1e-16_ohm_m2": 39.9, "lowest_plasma_frequency_eV": 2.14, "highest_plasma_frequency_eV": 3.18, "resistivity_times_mean_free_path_along_best_axis_1e-16_ohm_m2": 29.7, "resistivity_times_mean_free_path_along_worst_axis_1e-16_ohm_m2": 58.2}, "ground_state": {"method": "r²SCAN", "program": "dft", "energy_above_hull_meV_per_atom": 56, "magnetic_order": "none"}, "notes_on_the_results": {"notes": ["The plasma frequency is 3.18 eV along b, 2.63 along a and 2.14 along c, with a root mean square of 2.68. On their own k-mesh, these sums have 0.21 states per eV and atom at the Fermi level.", "The resistivity times λ is 29.7 × 10⁻¹⁶ Ω m² along b, 41.0 along a and 58.2 along c, with a harmonic mean of 39.9."]}, "run_times": {"this_property": ["r²SCAN single point with band energies, 6 runs (5 atoms, 432 k-points): from 22 s (bands at 110 k-points) to 37 s (bands at 320 k-points) on 4 vCPUs (AMD EPYC), summing to 3.0 min.", "r²SCAN single point with band energies, 4 runs (5 atoms, 432 k-points): from 15 s (bands at 724 k-points) to 32 s (bands at 2,918 k-points) on 16 vCPUs (AMD EPYC), summing to 1.8 min.", "BoltzTraP2, band interpolation and Boltzmann transport, 4 runs (5 atoms, 4 bands): from 5 s (110 irreducible k-points) to 35 s (2,236 irreducible k-points) on 4 vCPUs (AMD EPYC), summing to 55 s.", "BoltzTraP2, band interpolation and Boltzmann transport (5 atoms, 4 bands, 5,836 irreducible k-points): 96 s on 32 vCPUs (AMD EPYC).", "Together these used 96 vCPU-minutes."]}}